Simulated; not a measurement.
{"formula": "C18H16FNO2S2", "space_group": "P-1", "property": "orbital make-up of the electronic states", "method": {"name": "r²SCAN+rVV10, with Löwdin's projections of the states", "program": "our DFT code", "known_error": "In our tests on 61 crystals, our DFT code and VASP agreed within 0.05 eV on a centre and 1 point on a share nine times in ten, but another choice of orbitals often changes a share by 10 to 60% of itself, and typically moves a centre by 0.1 eV, or by 0.3 for an early metal's d and 0.7 for a metal's p."}, "notes": ["Our DFT code projects the states on free atoms' orbitals, made orthogonal by Löwdin's method, and our own script averages over energy, so counts and shares are approximate.", "A shell's centre is the mean energy of the middle 80% of its filled states, over all its element's atoms, and its marks are the means around their 10% and 90% points. Its count includes its share of the bonds, so a formally empty shell has one too.", "What a shell has below the lowest energy that is counted, as in the 2s bands of N, O and F, is left out, so its count can be short.", "Energies are from the valence-band top, and states are counted down to −12 eV. A shell may have gaps between its marks, so its centre is a mean and needn't be a level. Weight in a distant band can pull a mark far out, and the centre too.", "The shares of the highest filled and the lowest empty state are means over any states that are degenerate with them. Those within 0.3 eV can differ, since a flatter band nearby can outweigh that state.", "The rest of the states lies in shells that aren't named, such as most elements' outer s, or in no orbital, as between the atoms.", "The remaining notes are on the crystal's structure and ground state.", "In a crystal of molecules, the gap in r²SCAN+rVV10 was typically 35 to 45% narrower than by G₀W₀ in our tests."], "values": {"filled_shells": {"C 2p": {"electrons_per_atom": 2.8, "centre_eV": -4.88, "lower_mark_eV": -9.3, "upper_mark_eV": -1.1}, "H 1s": {"electrons_per_atom": 0.7, "centre_eV": -5.51, "lower_mark_eV": -9.6, "upper_mark_eV": -3.2}, "O 2p": {"electrons_per_atom": 4.8, "centre_eV": -3.5, "lower_mark_eV": -7.0, "upper_mark_eV": -1.9}, "N 2p": {"electrons_per_atom": 3.6, "centre_eV": -3.66, "lower_mark_eV": -9.2, "upper_mark_eV": -1.1}, "S 3p": {"electrons_per_atom": 2.7, "centre_eV": -4.59, "lower_mark_eV": -8.5, "upper_mark_eV": -1.3}, "F 2p": {"electrons_per_atom": 5.2, "centre_eV": -6.07, "lower_mark_eV": -9.2, "upper_mark_eV": -3.3}}, "shares_within_0.3_eV_of_the_valence_band_top_percent": {"C 2p": 85, "H 1s": 3, "F 2p": 3, "O 2p": 2, "N 2p": 2, "S 3p": 2, "the rest": 2}, "shares_within_0.3_eV_of_the_conduction_band_bottom_percent": {"C 2p": 76, "S 3p": 10, "H 1s": 3, "O 2p": 1, "N 2p": 1, "F 2p": 1, "the rest": 7}, "shares_of_the_highest_filled_state_percent": {"C 2p": 87, "H 1s": 3, "F 2p": 3, "N 2p": 3, "O 2p": 1, "S 3p": 1, "the rest": 2}, "shares_of_the_lowest_empty_state_percent": {"C 2p": 73, "S 3p": 15, "H 1s": 3, "N 2p": 1, "F 2p": 1, "O 2p": 1, "the rest": 6}}, "structure": {"cell": {"a": 7.928, "b": 10.302, "c": 11.164, "alpha": 110.41, "beta": 103.88, "gamma": 101.14}, "sites": [["C", "2i", 0.0175, 0.3197, 0.083], ["C", "2i", 0.0402, 0.0325, 0.7503], ["C", "2i", 0.064, 0.6758, 0.0411], ["C", "2i", 0.0913, 0.7594, 0.8684], ["C", "2i", 0.1588, 0.0499, 0.3142], ["C", "2i", 0.2119, 0.3934, 0.1575], ["C", "2i", 0.2302, 0.5022, 0.4073], ["C", "2i", 0.2484, 0.7435, 0.1123], ["C", "2i", 0.256, 0.1061, 0.2451], ["C", "2i", 0.2517, 0.0719, 0.4464], ["C", "2i", 0.2607, 0.4655, 0.766], ["C", "2i", 0.2761, 0.8292, 0.9394], ["C", "2i", 0.3063, 0.4686, 0.2947], ["C", "2i", 0.3511, 0.819, 0.0599], ["C", "2i", 0.4399, 0.1846, 0.3064], ["C", "2i", 0.4352, 0.1486, 0.5085], ["C", "2i", 0.4547, 0.5101, 0.7757], ["C", "2i", 0.4714, 0.7941, 0.5616], ["H", "2i", 0.0166, 0.3822, 0.9171], ["H", "2i", 0.0319, 0.7686, 0.775], ["H", "2i", 0.0678, 0.1326, 0.7351], ["H", "2i", 0.0877, 0.0605, 0.8589], ["H", "2i", 0.1208, 0.9678, 0.7044], ["H", "2i", 0.0856, 0.4453, 0.3769], ["H", "2i", 0.187, 0.0871, 0.1412], ["H", "2i", 0.1794, 0.4961, 0.6926], ["H", "2i", 0.1793, 0.0254, 0.5001], ["H", "2i", 0.2087, 0.3475, 0.7289], ["H", "2i", 0.2416, 0.5162, 0.8631], ["H", "2i", 0.3067, 0.4801, 0.4899], ["H", "2i", 0.3084, 0.7388, 0.2078], ["H", "2i", 0.3588, 0.8922, 0.9025], ["H", "2i", 0.5145, 0.2283, 0.2524], ["H", "2i", 0.4937, 0.8378, 0.3903], ["O", "2i", 0.1556, 0.7037, 0.586], ["O", "2i", 0.162, 0.7298, 0.3727], ["N", "2i", 0.4914, 0.5207, 0.3295], ["S", "2i", 0.2391, 0.6909, 0.4818], ["S", "2i", 0.368, 0.3903, 0.0722], ["F", "2i", 0.4699, 0.1121, 0.869]], "relaxed_in": "r²SCAN+rVV10", "starting_structure": "a measured one from the Crystallography Open Database"}, "ground_state": {"method": "r²SCAN+rVV10", "program": "our DFT code", "energy_above_hull_meV_per_atom": 216, "magnetic_order": "none"}, "notes_on_the_results": {"notes": ["The remaining notes are on the crystal's structure and ground state.", "Its volume ends 8% smaller than in the measured structure from which it began. The calculation leaves out thermal and zero-point expansion."]}, "run_times": {"this_property": ["Our DFT code, r²SCAN+rVV10 single point with density of states (80 atoms, 36 k-points, 288-point k-mesh for the density of states): 5.2 min on 16 vCPUs (Intel Xeon)."]}}